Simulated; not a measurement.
{"fragment": "SiCl4", "formula": "SiCl4", "face": "δ-Ni₂Si(100)", "about": "Part of a network of reactions for the thermal atomic layer deposition of Ni2Si on itself. The slab was cut from the crystal at rev-vdW-DF2's lattice (a = 5.016, b = 3.715, c = 7.040 Å), and is 6.9 Å thick, with its lowest 44% of atoms held and Ni outermost. In rev-vdW-DF2 it had the lowest surface energy, by only 1 to 3%, of 57 endings of 9 low-index faces that aren't polar, each in its smallest cell, at chemical potentials midway between those of the film's equilibria with its two neighbouring solids. In rev-vdW-DF2's tests of this slab with Cl, CO and an adatom, a finer k-mesh than the energies' moved an energy of adsorption by up to 0.007 eV (0.5%), a wider cell (where the site was the same) by 0.009 eV (0.7%), and more held layers by 0.07 eV (5.0%), where the percentages are of those energies' mean size. The film is taken to be this form of the crystal, though it may grow in another, or be amorphous.", "method": "Plane-wave PAW DFT. rev-vdW-DF2 made the structures and vibrations, from starts that learned potentials proposed, and r²SCAN+rVV10, optB88-vdW and RPBE are single points on those structures. optB88-vdW is close kin to rev-vdW-DF2, so their agreement shows little, and RPBE has no dispersion, so it binds large fragments too weakly. A star marks what is adsorbed. Each fragment is alone in its cell on a clean face, where a film that grows is crowded and rough. Energies are electronic, with no zero-point energy unless they say so. The slab is Ni48Si24, with its lowest 32 atoms held, in a cell of 1.05 nm² by 25 Å, with a dipole correction. Its k-mesh is 2×2 shifted for structures and 3×3 for energies, which are extrapolated from a Gaussian smearing of 0.2 eV. Each energy had a search for lower electronic states. rev-vdW-DF2's also tested for a magnet, and the other methods have spin only where it found one. Free molecules and solids were relaxed in rev-vdW-DF2 too, in cells and meshes of their own, and each method has one cutoff for them and the slab. Atoms count as bonded within 1.22 times the sum of their covalent radii plus 0.1 Å, and hollows of different stacking aren't told apart. Wavenumbers are with the slab held still, so by the reduced mass the stretch of a bond to one of its atoms is too low, by up to about half where that atom is much the lighter.", "search": "The learned potential PET-MAD relaxed 112 starts, which were made by bringing the free molecule down onto the face, so a form that lies behind a barrier isn't among them. It then tried 96 changes to the lowest. Another learned potential relaxed 144 more starts. DFT relaxed 3 of the proposed structures.", "known_errors": ["Against 9 binding energies of H, O and small molecules on Ru, Rh and Ir, derived from measurements, the mean absolute error was 0.33 eV (29% of the mean size) in rev-vdW-DF2, 0.49 (43%) in r²SCAN+rVV10, 0.33 (29%) in optB88-vdW and 0.29 (25%) in RPBE. In rev-vdW-DF2, all of them were too strong. RPBE's error is mostly that of NH₃ and two alkanes, which it binds too weakly or not at all. In rev-vdW-DF2, 7 differences between them of over 0.2 eV (0.61 on average) were 25% off, and 100% had the right sign. So rev-vdW-DF2 missed our pass mark (0.2 eV and 25%, with differences under 50% off and 85% right in sign). Trends between faces are barely tested. No measured case had a halogen, a precursor or a large ligand, or was on Mo or a compound.", "A random 75 early fragments were searched again, about three times as hard and from another seed. In rev-vdW-DF2 that found a state over 0.1 eV lower (3% of a mean formation energy) in 6 of them, by at most 0.8 eV. The larger ones among them had had about 50 to 65 starts on PET-MAD, where later ones have 112."], "adsorption_energy_eV": {"reaction": "SiCl4(g) → SiCl4*", "rev-vdW-DF2": -0.95, "r²SCAN+rVV10": -1.14, "optB88-vdW": -0.99, "RPBE": 0.09, "range": "1.23 eV, 155% of their mean size (0.19 eV without RPBE)", "signs": "differ, but only by RPBE's"}, "formation_energy_eV": {"reaction": "4 HCl(g) + SiH4(g) → SiCl4* + 4 H2(g)", "rev-vdW-DF2": -4.1, "r²SCAN+rVV10": -4.47, "optB88-vdW": -4.24, "RPBE": -2.66, "range": "1.81 eV, 47% of their mean size (0.37 eV without RPBE)", "signs": "agree"}, "desorption": {"about": "Whole, by detailed balance with an ideal gas, assuming that every collision sticks with no barrier, on 15 sites a nm². It may react sooner. The adsorbate's atoms vibrate harmonically on a rigid slab, with imaginary modes and those under 50 cm⁻¹ raised to that, which understates the entropy of what is loosely bound.", "°C": [200, 300, 400], "rev-vdW-DF2_zero_point_change_on_adsorbing_eV": 0.02, "free_energy_of_adsorption_at_10_Pa_eV": {"rev-vdW-DF2": [0.28, 0.53, 0.76], "r²SCAN+rVV10": [0.09, 0.33, 0.57], "optB88-vdW": [0.24, 0.49, 0.72]}, "log10_rate_constant_per_s": {"rev-vdW-DF2": [6.8, 8.4, 9.4], "r²SCAN+rVV10": [4.7, 6.6, 8.0], "optB88-vdW": [6.4, 8.0, 9.1], "range": [2.1, 1.8, 1.4]}, "unbound_at_this_structure_or_too_weakly_bound_for_a_rate_in": ["RPBE"]}, "in_rev-vdW-DF2": {"bonded": "Cl to 1 Ni (×2)", "bonds_to_the_slab_Å": {"Cl3–Ni(s)": [2.32], "Cl4–Ni(s)": [2.32]}, "own_bonds_Å": {"Cl1–Si2": 2.03, "Si2–Cl3": 2.08, "Si2–Cl4": 2.08, "Si2–Cl5": 2.02}, "bader_charge_e": -0.03, "bader_charges_e": {"Cl1": -0.71, "Si2": 2.81, "Cl3": -0.7, "Cl4": -0.7, "Cl5": -0.72}, "work_function_eV": {"clean": 4.95, "with_it": 4.24}, "d_band_centre_of_the_bonded_atoms_when_clean_eV": -1.33, "largest_move_of_a_slab_atom_Å": 0.15, "wavenumbers_cm-1": "29 37 46 59 85 95 150 174 195 207 214 362 515 558 603", "poses_and_their_eV_above_it_on_the_structures_mesh": [["Cl to 1 Ni (×2)", 0.0], ["Cl to 1 Ni (×2)", 0.04], ["Cl to 1 Ni", 0.23]], "structure_Å": "Cl1 0.00 0.00 5.12; Si2 -0.11 -0.11 3.09; Cl3 1.79 -0.57 2.38; Cl4 -0.66 1.75 2.38; Cl5 -1.43 -1.51 2.49; Ni(s) 1.84 -0.70 0.06; Ni(s) -0.80 1.80 0.06"}, "run_times": ["a search for a fragment's poses with the learned potential PET-MAD (77 atoms): 363 s on 16 vCPUs (AMD EPYC).", "relaxations with a learned potential, and not DFT (77 atoms): 6 s on one shared H100.", "rev-vdW-DF2 relaxation of a slab, 4 runs (72 to 77 atoms): 23 to 70 s each on 16 vCPUs (AMD EPYC).", "rev-vdW-DF2 single point on a slab, with a search for lower electronic states, 3 runs (72 to 77 atoms): 17 to 218 s each on 16 vCPUs (AMD EPYC).", "r²SCAN+rVV10 single point on a slab, with a search for lower electronic states, 2 runs (72 to 77 atoms): 100 to 141 s each on 16 vCPUs (AMD EPYC).", "optB88-vdW single point on a slab, with a search for lower electronic states, 2 runs (72 to 77 atoms): 37 to 64 s each on 16 vCPUs (AMD EPYC).", "RPBE single point on a slab, with a search for lower electronic states, 2 runs (72 to 77 atoms): 30 to 52 s each on 16 vCPUs (AMD EPYC).", "rev-vdW-DF2 force constants of an adsorbate by finite differences in the DFT code (77 atoms): 323 s on 16 vCPUs (AMD EPYC)."]}